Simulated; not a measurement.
{"formula": "Na3Ca3InP4", "space_group": "P6_3mc", "property": "infrared spectrum", "method": {"name": "r²SCAN, from the harmonic vibrations at Γ and the Born charges", "program": "dft", "known_error": "In our tests of r²SCAN on 200 measured infrared and Raman lines of 41 crystals, half of the frequencies were within 1.6% and nine in ten within 7%, soft ones worst, but no intensity was compared with a measurement."}, "notes": ["By symmetry, the optical modes are 11E2, seen in Raman spectra alone; 7A1 + 10E1, seen in both Raman and infrared spectra; and 3A2 + 8B1 + 3B2, seen in neither.", "Only a few kinds of bond are examined in naming a mode's motion, so it may also stretch others.", "The lines are at their harmonic, transverse frequencies. Stability away from Γ wasn't calculated. Intensities are areas, averaged over directions and for a mole of the formula as it's written. A relative one has the largest as 100, and is null where symmetry forbids the line. Brackets give the direction of the field that is absorbed. Only the main shares of the kinetic energy are given.", "The remaining notes are on the crystal's structure and ground state.", "The gap in r²SCAN is typically 20 to 30% too narrow, by our tests."], "structure": {"cell": {"a": 9.354, "c": 7.103}, "sites": [["Na", "6c", 0.1364, 0.8636, 0], ["Ca", "6c", 0.472, 0.528, 0.3372], ["In", "2b", "1/3", "2/3", 0.7171], ["P", "2b", "1/3", "2/3", 0.0799], ["P", "6c", 0.1862, 0.8138, 0.5988]], "relaxed_in": "r²SCAN", "starting_structure": "a measured one from the Crystallography Open Database"}, "values": {"infrared_active_lines": 17, "strongest_line_cm-1": 176, "its_intensity_km_per_mol": 1283, "total_intensity_km_per_mol": 4752, "highest_polar_longitudinal_frequency_cm-1": 348, "lines": [{"frequency_cm-1": 59, "symmetry": "E2", "relative_intensity": null, "raman_active": true, "kinetic_energy": "Ca 45%, P 35%, Na 17%"}, {"frequency_cm-1": 78, "symmetry": "E1 (⊥ c)", "relative_intensity": 3, "raman_active": true, "kinetic_energy": "Na 78%"}, {"frequency_cm-1": 82, "symmetry": "A2", "relative_intensity": null, "raman_active": false, "kinetic_energy": "Ca 58%, P 39%"}, {"frequency_cm-1": 85, "symmetry": "B1", "relative_intensity": null, "raman_active": false, "kinetic_energy": "In 71%, P 16%", "motion": "shifts InP₄ groups"}, {"frequency_cm-1": 87, "symmetry": "E2", "relative_intensity": null, "raman_active": true, "kinetic_energy": "Na 55%, Ca 26%"}, {"frequency_cm-1": 92, "symmetry": "E2", "relative_intensity": null, "raman_active": true, "kinetic_energy": "In 55%, Ca 18%"}, {"frequency_cm-1": 98, "symmetry": "E2", "relative_intensity": null, "raman_active": true, "kinetic_energy": "Na 49%, Ca 35%"}, {"frequency_cm-1": 100, "symmetry": "E1 (⊥ c)", "relative_intensity": 6, "raman_active": true, "kinetic_energy": "Na 48%, P 21%, Ca 16%"}, {"frequency_cm-1": 104, "symmetry": "A1 (∥ c)", "relative_intensity": 2, "raman_active": true, "kinetic_energy": "Na 66%, In 30%"}, {"frequency_cm-1": 114, "symmetry": "B1", "relative_intensity": null, "raman_active": false, "kinetic_energy": "Na 87%"}, {"frequency_cm-1": 116, "symmetry": "B2", "relative_intensity": null, "raman_active": false, "kinetic_energy": "Ca 74%, Na 18%"}, {"frequency_cm-1": 136, "symmetry": "E2", "relative_intensity": null, "raman_active": true, "kinetic_energy": "Ca 72%, Na 20%"}, {"frequency_cm-1": 142, "symmetry": "A1 (∥ c)", "relative_intensity": 0, "raman_active": true, "kinetic_energy": "Ca 49%, In 25%, Na 20%"}, {"frequency_cm-1": 142, "symmetry": "E1 (⊥ c)", "relative_intensity": 4, "raman_active": true, "kinetic_energy": "P 32%, Na 28%, In 23%"}, {"frequency_cm-1": 143, "symmetry": "B1", "relative_intensity": null, "raman_active": false, "kinetic_energy": "Na 75%"}, {"frequency_cm-1": 144, "symmetry": "A2", "relative_intensity": null, "raman_active": false, "kinetic_energy": "Ca 36%, P 33%, Na 31%"}, {"frequency_cm-1": 148, "symmetry": "B2", "relative_intensity": null, "raman_active": false, "kinetic_energy": "P 70%, Ca 19%", "motion": "turns InP₄ groups"}, {"frequency_cm-1": 149, "symmetry": "A1 (∥ c)", "relative_intensity": 5, "raman_active": true, "kinetic_energy": "Na 66%, Ca 23%"}, {"frequency_cm-1": 154, "symmetry": "E2", "relative_intensity": null, "raman_active": true, "kinetic_energy": "P 52%, Na 26%, Ca 17%"}, {"frequency_cm-1": 162, "symmetry": "E1 (⊥ c)", "relative_intensity": 8, "raman_active": true, "kinetic_energy": "P 57%, Na 25%, Ca 17%"}, {"frequency_cm-1": 176, "symmetry": "E1 (⊥ c)", "relative_intensity": 100, "raman_active": true, "kinetic_energy": "Ca 69%, P 18%"}, {"frequency_cm-1": 183, "symmetry": "E2", "relative_intensity": null, "raman_active": true, "kinetic_energy": "Ca 51%, P 35%"}, {"frequency_cm-1": 183, "symmetry": "A1 (∥ c)", "relative_intensity": 26, "raman_active": true, "kinetic_energy": "Ca 61%, P 33%"}, {"frequency_cm-1": 183, "symmetry": "E1 (⊥ c)", "relative_intensity": 1, "raman_active": true, "kinetic_energy": "P 43%, Ca 40%"}, {"frequency_cm-1": 187, "symmetry": "A1 (∥ c)", "relative_intensity": 75, "raman_active": true, "kinetic_energy": "P 37%, Ca 33%, Na 30%"}, {"frequency_cm-1": 194, "symmetry": "E1 (⊥ c)", "relative_intensity": 2, "raman_active": true, "kinetic_energy": "Ca 44%, P 44%"}, {"frequency_cm-1": 195, "symmetry": "E2", "relative_intensity": null, "raman_active": true, "kinetic_energy": "P 64%, Na 20%"}, {"frequency_cm-1": 200, "symmetry": "B1", "relative_intensity": null, "raman_active": false, "kinetic_energy": "P 75%", "motion": "bends InP₄ groups"}, {"frequency_cm-1": 209, "symmetry": "E1 (⊥ c)", "relative_intensity": 40, "raman_active": true, "kinetic_energy": "P 60%, Ca 29%"}, {"frequency_cm-1": 218, "symmetry": "B1", "relative_intensity": null, "raman_active": false, "kinetic_energy": "Ca 79%"}, {"frequency_cm-1": 230, "symmetry": "E2", "relative_intensity": null, "raman_active": true, "kinetic_energy": "Na 70%"}, {"frequency_cm-1": 248, "symmetry": "B1", "relative_intensity": null, "raman_active": false, "kinetic_energy": "Ca 84%"}, {"frequency_cm-1": 248, "symmetry": "E2", "relative_intensity": null, "raman_active": true, "kinetic_energy": "P 82%", "motion": "bends InP₄ groups"}, {"frequency_cm-1": 250, "symmetry": "B2", "relative_intensity": null, "raman_active": false, "kinetic_energy": "Na 71%, P 22%"}, {"frequency_cm-1": 252, "symmetry": "A2", "relative_intensity": null, "raman_active": false, "kinetic_energy": "Na 65%, P 29%"}, {"frequency_cm-1": 257, "symmetry": "E1 (⊥ c)", "relative_intensity": 19, "raman_active": true, "kinetic_energy": "Na 58%, Ca 25%, P 15%"}, {"frequency_cm-1": 301, "symmetry": "A1 (∥ c)", "relative_intensity": 31, "raman_active": true, "kinetic_energy": "P 90%", "motion": "stretches In–P antisymmetrically"}, {"frequency_cm-1": 304, "symmetry": "B1", "relative_intensity": null, "raman_active": false, "kinetic_energy": "P 90%", "motion": "stretches In–P antisymmetrically"}, {"frequency_cm-1": 316, "symmetry": "E2", "relative_intensity": null, "raman_active": true, "kinetic_energy": "P 78%", "motion": "stretches In–P antisymmetrically"}, {"frequency_cm-1": 326, "symmetry": "E1 (⊥ c)", "relative_intensity": 45, "raman_active": true, "kinetic_energy": "P 78%", "motion": "stretches In–P antisymmetrically"}, {"frequency_cm-1": 332, "symmetry": "A1 (∥ c)", "relative_intensity": 1, "raman_active": true, "kinetic_energy": "P 97%", "motion": "stretches In–P"}, {"frequency_cm-1": 334, "symmetry": "B1", "relative_intensity": null, "raman_active": false, "kinetic_energy": "P 90%", "motion": "stretches In–P symmetrically"}]}, "ground_state": {"method": "r²SCAN", "program": "dft", "energy_above_hull_meV_per_atom": 5, "magnetic_order": "none"}, "notes_on_the_results": {"notes": ["The Born charges, as means over directions and each element's atoms, are 1.09 for Na, 2.11 for Ca, 1.73 for In and −2.83 for P. A line's dipole needn't follow from the mean Born charges, since their principal values run from 0.83 to 1.39 for Na, from 1.14 to 2.99 for Ca, from 1.48 to 2.22 for In and from −4.04 to −2.44 for P."]}, "run_times": {"this_property": ["r²SCAN DFPT Γ-point phonons, permittivity and Born charges with their ground state (22 atoms, 80 k-points, further k-points of its own for the field's response): 80 s on 16 vCPUs (AMD EPYC)."]}}